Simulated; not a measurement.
{"title": "Dissociative adsorption, on bare monoclinic HfO₂(-111): WCl₅ dissociates at its bond to Cl", "sort": "dissociative adsorption", "process": "Steps of this sort occur in chemical vapour and atomic layer deposition. These molecules and this surface are one of many combinations that were calculated for comparison, and need not be a working process.", "equation": "WCl₅ → WCl₄* + Cl*", "notation": "A star marks what is bound to the surface.", "surface": "bare monoclinic HfO₂(-111)", "molecules": ["WCl₅, tungsten pentachloride"], "series": [{"series": "on several surfaces: WCl₅ dissociates at its bond to Cl", "what_changes": "the surface", "here": "bare monoclinic HfO₂(-111)"}, {"series": "on bare monoclinic HfO₂(-111): MCl₅ dissociates at its bond to Cl", "what_changes": "the central atom M", "here": "W"}], "method": {"slab": "The slab was cut from the bulk crystal, with 3 trilayers, of which the lowest is held. Its back is bare and relaxed. The cell has r²SCAN+rVV10's own lattice constants. For this record DFT relaxed all but the 36 held atoms of the slab's 108 (Hf₃₆O₇₂), in a periodic cell of 11.87 by 12.09 Å at 114° (1.31 nm²) that is 25 Å high.", "dft": "Plane-wave PAW DFT in our DFT code, with a cutoff of 540 eV (around which the plane waves fade out), the Γ point alone, Gaussian smearing of 0.01 eV and a dipole correction. Each gas is one molecule in a box, at the same cutoff. Structures were converged on r²SCAN+rVV10's own forces, to 0.03 eV/Å unless a doubt says otherwise, by our optimiser, in which a learned potential only chooses the next point. Each energy is then a single point with a search for lower electronic states, magnetic ones included. The values in HSE06-D3(BJ), rev-vdW-DF2, RPBE and ωB97M-V are such single points on r²SCAN+rVV10's structures, and not those methods' own minima or saddles. RPBE has no dispersion term, so can put a state that dispersion binds, as it does a large adsorbed molecule, far too high.", "search": "Paths were searched with the potential PET-MAD (PET-MAD-S 1.6, learned from r²SCAN without spin), with D3(BJ) added. From 16 choices of reacting atoms it relaxed 209 poses with the bonds half made, tried to climb from 29 of them to saddles, and drove the bonds from 20 other starts, and found 19 paths, repeats included. The choices were of these sorts: with the molecule's W brought to an O atom bonded to two Hf, and its Cl to a Hf atom bonded to six O, across the bond between those; with the molecule's W brought to an O atom bonded to two Hf, and its Cl to a Hf atom bonded to six O; with the molecule's W brought to an O atom bonded to three Hf, and its Cl to a Hf atom bonded to six O, across the bond between those; with the molecule's W brought to an O atom bonded to three Hf, and its Cl to a Hf atom bonded to six O; with the molecule's W brought to an O atom bonded to four Hf, and its Cl to a Hf atom bonded to six O; with the molecule's W brought to an O atom bonded to four Hf, and its Cl to a Hf atom bonded to six O, across the bond between those. A second learned potential made 144 further searches for saddles and relaxed 200 poses of the adsorbed gas. 3 of the lowest paths were then tried in DFT. The record gives one that runs downhill from the gas if there is one, and otherwise the lowest, preferring those without side reactions. Each saddle has a negative curvature in DFT, and was followed down on both sides. A lower path, or another reaction altogether, may exist. Any barrier between the gas and the path's start wasn't searched for in DFT.", "zero_point_terms": "They are harmonic, from the vibrations of 14 atoms at and around the reacting bonds, with all the others held. Each is for r²SCAN+rVV10's own states, and needn't suit a method whose value is between others."}, "known_errors": ["This sort of step missed our check against measurements. Against 2 measured activation energies of water's and methanol's sticking on Si(001), with zero-point terms added, r²SCAN+rVV10 was off by 0.45 eV on average (123% of their mean size), and too low in each. On the same structures the error was 0.27 eV (74%) in HSE06-D3(BJ), 0.33 eV (92%) in rev-vdW-DF2, 0.15 eV (40%) in RPBE. An apparent activation energy of sticking is only a rough measure of the saddle's energy from the gas. No precursor was checked.", "In 97 random steps of this kind, searched with one potential, a second search with twice the tries found a path more than 0.1 eV lower, or one with no barrier, in 16, where barriers averaged 0.9 eV. Three slower ones hadn't ended, and neither search can find a mechanism that wasn't among its routes.", "On our structures, mostly of non-metals, VASP's single points repeated 133 of r²SCAN+rVV10's barriers to 0.008 eV on average (1% of their mean size), and 159 reaction energies to 0.012 eV (1%). A finer k-mesh moved such values by under 0.01 eV on average (under 1%), and by 0.17 eV at most.", "Energies are electronic ones, extrapolated to no smearing, with no zero-point, thermal or entropy terms and no spin–orbit coupling. They hold for this slab and coverage, and the slab's size wasn't varied for this case."], "reacting_bonds": {"site_and_mechanism": "with the molecule's W brought to an O atom bonded to two Hf, and its Cl to a Hf atom bonded to six O, across the bond between those", "bonds_to_form": ["W109–O107", "Cl110–Hf97"], "bonds_to_break": ["W109–Cl110"], "bonds_free_to_break_or_stay": ["O107–Hf97"]}, "outcome": "One saddle was found on the path.", "values": [{"quantity": "barrier", "definition": "The energy of the saddle less that of the adsorbed complex. The path itself starts 0.09 eV above the latter, and no barrier between those two was calculated.", "eV": {"r²SCAN+rVV10": 0.42, "HSE06-D3(BJ)": 0.32, "rev-vdW-DF2": 0.42, "RPBE": 0.42, "ωB97M-V": 0.45}, "agreement": "The slab's 4 methods with dispersion span 0.13 eV, or 31% of r²SCAN+rVV10's value.", "zero_point_term_to_add_eV": {"r²SCAN+rVV10": 0.0}}, {"quantity": "saddle's energy from the gas", "definition": "The energy of the saddle less that of the reactants apart. It's negative where the saddle lies below the gas's level.", "eV": {"r²SCAN+rVV10": -3.31, "HSE06-D3(BJ)": -3.66, "rev-vdW-DF2": -2.74, "RPBE": -1.03, "ωB97M-V": -3.54}, "agreement": "The slab's 4 methods with dispersion agree on the sign, and span 0.92 eV, or 28% of r²SCAN+rVV10's value. RPBE, without dispersion, has the same sign as r²SCAN+rVV10.", "zero_point_term_to_add_eV": {"r²SCAN+rVV10": 0.04}}, {"quantity": "reverse barrier", "definition": "The energy of the saddle less that of the path's end.", "eV": {"r²SCAN+rVV10": 0.62, "HSE06-D3(BJ)": 0.56, "rev-vdW-DF2": 0.53, "RPBE": 0.29, "ωB97M-V": 0.63}, "agreement": "The slab's 4 methods with dispersion span 0.10 eV, or 16% of r²SCAN+rVV10's value.", "zero_point_term_to_add_eV": {"r²SCAN+rVV10": -0.01}}, {"quantity": "adsorption energy", "definition": "The energy of the adsorbed complex less that of the reactants apart. It's negative where the gas binds, before it reacts. Only places near the reacting sites were searched.", "eV": {"r²SCAN+rVV10": -3.73, "HSE06-D3(BJ)": -3.99, "rev-vdW-DF2": -3.16, "RPBE": -1.45, "ωB97M-V": -3.99}, "agreement": "The slab's 4 methods with dispersion agree on the sign, and span 0.83 eV, or 22% of r²SCAN+rVV10's value. RPBE, without dispersion, has the same sign as r²SCAN+rVV10.", "zero_point_term_to_add_eV": {"r²SCAN+rVV10": 0.04}}, {"quantity": "reaction energy", "definition": "The energy of the path's end less that of the reactants apart. It's negative where the step releases energy. The product is the minimum in which this path ends, and may not be the lowest.", "eV": {"r²SCAN+rVV10": -3.93, "HSE06-D3(BJ)": -4.22, "rev-vdW-DF2": -3.27, "RPBE": -1.33, "ωB97M-V": -4.17}, "agreement": "The slab's 4 methods with dispersion agree on the sign, and span 0.95 eV, or 24% of r²SCAN+rVV10's value. RPBE, without dispersion, has the same sign as r²SCAN+rVV10.", "zero_point_term_to_add_eV": {"r²SCAN+rVV10": 0.05}}, {"quantity": "reaction energy to the lowest product found", "definition": "The same equation's energy, to the lowest product of a separate search over sites and conformers, which a learned potential proposed and DFT relaxed. No path to that product was calculated. This case's series take this value. Its route or site, before it relaxed: with the molecule's W brought to an O atom bonded to two Hf, and its Cl to a Hf atom bonded to six O, across the bond between those. In it Hf97 is bonded to O76, O73, O94, O100, O103, O107 and Cl110; O107 is bonded to W109, Hf83 and Hf97; W109 is bonded to O107, O104, Cl112, Cl111, Cl113 and Cl114; Cl110 is bonded to Hf90 and Hf97.", "eV": {"r²SCAN+rVV10": -4.08, "HSE06-D3(BJ)": -4.33, "rev-vdW-DF2": -3.41, "RPBE": -1.34, "ωB97M-V": -4.39}, "agreement": "The slab's 4 methods with dispersion agree on the sign, and span 0.98 eV, or 24% of r²SCAN+rVV10's value. RPBE, without dispersion, has the same sign as r²SCAN+rVV10."}], "rate_constants": {"about": "log₁₀ of rates in s⁻¹ over one saddle at one site, by harmonic transition-state theory. Each takes its method's energies, and r²SCAN+rVV10's quantum vibrations of the atoms that the zero-point terms cover, with those under 50 cm⁻¹ raised to that. The spread is that of the methods with dispersion. It isn't the whole error, since tunnelling, other paths, anharmonic motion and the other atoms' entropy are left out. None is given where a barrier is too low for the theory, or from a molecule that the method binds by under 3kT. They haven't been checked against measurements, and aren't rates of growth or etching.", "tables": [{"of": "From the adsorbed complex over the saddle. The molecule can desorb instead, so this doesn't rank gases by how readily they react.", "rates": [{"celsius": 100, "log10_per_second": {"r²SCAN+rVV10": 6.9, "HSE06-D3(BJ)": 8.1, "rev-vdW-DF2": 6.8, "RPBE": 6.8, "ωB97M-V": 6.4}, "spread_in_decades": 1.7}, {"celsius": 200, "log10_per_second": {"r²SCAN+rVV10": 8.1, "HSE06-D3(BJ)": 9.1, "rev-vdW-DF2": 8.0, "RPBE": 8.1, "ωB97M-V": 7.7}, "spread_in_decades": 1.4}, {"celsius": 300, "log10_per_second": {"r²SCAN+rVV10": 8.8, "HSE06-D3(BJ)": 9.7, "rev-vdW-DF2": 8.8, "RPBE": 8.8, "ωB97M-V": 8.6}, "spread_in_decades": 1.1}, {"celsius": 400, "log10_per_second": {"r²SCAN+rVV10": 9.4, "HSE06-D3(BJ)": 10.1, "rev-vdW-DF2": 9.4, "RPBE": 9.4, "ωB97M-V": 9.2}, "spread_in_decades": 0.9}]}, {"of": "Backwards from the path's end over the saddle.", "rates": [{"celsius": 100, "log10_per_second": {"r²SCAN+rVV10": 4.3, "HSE06-D3(BJ)": 5.1, "rev-vdW-DF2": 5.5, "RPBE": 8.7, "ωB97M-V": 4.1}, "spread_in_decades": 1.4}, {"celsius": 200, "log10_per_second": {"r²SCAN+rVV10": 6.1, "HSE06-D3(BJ)": 6.6, "rev-vdW-DF2": 7.0, "RPBE": 9.5, "ωB97M-V": 5.9}, "spread_in_decades": 1.1}, {"celsius": 300, "log10_per_second": {"r²SCAN+rVV10": 7.2, "HSE06-D3(BJ)": 7.7, "rev-vdW-DF2": 8.0, "RPBE": 10.1, "ωB97M-V": 7.0}, "spread_in_decades": 1.0}, {"celsius": 400, "log10_per_second": {"r²SCAN+rVV10": 8.0, "HSE06-D3(BJ)": 8.4, "rev-vdW-DF2": 8.7, "RPBE": 10.4, "ωB97M-V": 7.9}, "spread_in_decades": 0.8}]}]}, "notes": ["HSE06-D3(BJ)'s values are less sure, since the program warned of the adsorbed complex (dispersion reference change)."], "states": {"about": "All of these are r²SCAN+rVV10's, unless a key names another method. An atom's number is its place in the cell, and a bonded neighbour is any atom within about 1.3 times the sum of the covalent radii, which at a saddle can be a mere contact. Energies count from the surface before the step, with any arriving gas far away. An imaginary wavenumber is from DFT's curvature along a direction that the optimiser's model gave, so its size is a lower limit. Atoms' moments are Hirshfeld's. A slab's gap and edges are those of the whole thin slab at its k-points, surface states and underside included, so they aren't the material's own. Where a molecule has no bound empty level, its LUMO is a state of its box. The dipole is the whole cell's, and is positive where its positive end is on top.", "in_order": [{"state": "the surface before the step", "is": "a minimum", "lengths_Å": {"O107–Hf97": 1.97}, "bonded_neighbours_Å": {"Hf97": "O107 1.97, O73 1.99, O94 2.11, O76 2.24, O100 2.26, O103 2.26", "O107": "Hf83 1.97, Hf97 1.97"}, "bader_charges_e": {"Hf97": 2.69, "O107": -1.25}, "gap_eV": {"r²SCAN+rVV10": 4.56, "HSE06-D3(BJ)": 5.67}, "band_edges_from_the_vacuum_eV": {"r²SCAN+rVV10": {"highest_filled": -6.86, "lowest_empty": -2.3}, "HSE06-D3(BJ)": {"highest_filled": -7.54, "lowest_empty": -1.87}}, "dipole_e_Å": 0.0}, {"state": "the arriving gas", "is": "a molecule of WCl₅", "lengths_Å": {"W109–Cl110": 2.31}, "bonded_neighbours_Å": {"W109": "Cl114 2.23, Cl113 2.23, Cl111 2.24, Cl110 2.31, Cl112 2.31", "Cl110": "W109 2.31"}, "bader_charges_e": {"W109": 2.25, "Cl110": -0.49}, "moments_muB": {"molecule": 1.0, "W109": 0.74}, "homo_lumo_gap_eV": {"r²SCAN+rVV10": 0.53, "HSE06-D3(BJ)": 1.55}}, {"state": "the adsorbed complex", "is": "a minimum off the path, the lowest that was found with the gas whole, which may lie at another site", "energy_eV": -3.73, "lengths_Å": {"W109–Cl110": 2.31, "W109–O108": 1.82, "Cl111–Hf98": 2.65}, "bonded_neighbours_Å": {"Hf98": "O74 2.06, O95 2.10, O77 2.13, O101 2.16, O104 2.16, O108 2.30, Cl111 2.65", "O108": "W109 1.82, Hf84 2.17, Hf98 2.30", "W109": "O108 1.82, Cl114 2.28, Cl110 2.31, Cl113 2.35, Cl112 2.49, Cl111 2.52", "Cl110": "W109 2.31", "Cl111": "W109 2.52, Hf98 2.65"}, "bader_charges_e": {"Hf98": 2.72, "O108": -1.16, "W109": 2.43, "Cl110": -0.52, "Cl111": -0.61, "sum over the atoms from the gas": -0.35}, "moments_muB": {"cell": 1.0, "W109": 0.77, "Cl110": 0.11}, "gap_eV": {"r²SCAN+rVV10": 1.23, "HSE06-D3(BJ)": 2.29}, "dipole_e_Å": -0.56, "other_bonds_since_the_reactants": "Hf91–Cl112, Hf98–Cl111 and O108–W109 formed"}, {"state": "the path's start", "is": "a minimum", "energy_eV": -3.64, "lengths_Å": {"W109–O107": 1.82, "Cl110–Hf97": 2.59, "W109–Cl110": 2.54, "O107–Hf97": 2.39}, "other_bonds_since_the_reactants": "Hf89–Cl114 formed"}, {"state": "the saddle", "is": "a saddle", "energy_eV": -3.31, "lengths_Å": {"W109–O107": 1.78, "Cl110–Hf97": 2.45, "W109–Cl110": 3.34, "O107–Hf97": 2.5}, "angles_deg": {"Cl110–W109–O107": 60, "Hf97–O107–W109": 136, "W109–Cl110–Hf97": 86, "O107–Hf97–Cl110": 72}, "imaginary_wavenumber_per_cm": 66, "bonded_neighbours_Å": {"Hf97": "O94 2.05, O76 2.10, O73 2.12, O103 2.16, O100 2.27, O107 2.50, Cl110 2.45", "O107": "W109 1.78, Hf83 2.20, Hf97 2.50", "W109": "O107 1.78, Cl111 2.24, Cl113 2.31, Cl112 2.31, Cl114 2.47", "Cl110": "Hf97 2.45"}, "bader_charges_e": {"Hf97": 2.7, "O107": -1.11, "W109": 2.4, "Cl110": -0.68, "sum over the atoms from the gas": -0.36}, "moments_muB": {"cell": 1.0, "W109": 0.77}, "gap_eV": {"r²SCAN+rVV10": 1.43, "HSE06-D3(BJ)": 2.49}, "dipole_e_Å": -0.46, "other_bonds_since_the_reactants": "Hf89–Cl114 and Hf92–Cl112 formed"}, {"state": "the path's end", "is": "a minimum", "energy_eV": -3.93, "lengths_Å": {"W109–O107": 1.77, "Cl110–Hf97": 2.4, "W109–Cl110": 4.11, "O107–Hf97": 2.77}, "bonded_neighbours_Å": {"Hf97": "O94 2.05, O76 2.09, O73 2.14, O103 2.15, O100 2.28, Cl110 2.40", "O107": "W109 1.77, Hf83 2.19", "W109": "O107 1.77, O104 2.09, Cl111 2.26, Cl113 2.39, Cl112 2.43, Cl114 2.50", "Cl110": "Hf97 2.40"}, "bader_charges_e": {"Hf97": 2.68, "O107": -1.05, "W109": 2.46, "Cl110": -0.66, "sum over the atoms from the gas": -0.46}, "moments_muB": {"cell": 1.0, "W109": 0.74, "Cl111": 0.11}, "gap_eV": {"r²SCAN+rVV10": 1.38, "HSE06-D3(BJ)": 2.45}, "dipole_e_Å": -0.68, "other_bonds_since_the_reactants": "Hf89–Cl114, Hf92–Cl112, Hf98–Cl113 and O104–W109 formed"}]}, "structures": {"about": "Positions in Å of the reacting groups and the atoms that hold them, with the vacuum along +z. The slab is periodic in its plane, so two bonded atoms may be printed a cell apart. The minima and saddles are r²SCAN+rVV10's.", "the path's start": "O73 0.38 9.90 12.38; O76 -2.35 10.91 12.64; Hf83 2.18 9.03 13.16; Hf89 2.65 13.01 13.43; Hf92 5.15 10.57 13.64; O94 0.65 12.41 13.54; Hf97 -0.66 10.89 13.88; Hf98 5.10 7.11 13.89; O100 -1.71 8.92 14.19; O103 -1.71 12.75 14.27; O104 3.95 8.95 14.20; O107 1.38 10.14 14.87; W109 1.75 10.47 16.63; Cl110 -0.75 10.90 16.47; Cl111 1.42 11.27 18.74; Cl112 4.05 10.33 16.78; Cl113 1.49 8.27 17.22; Cl114 2.17 12.89 16.03", "the saddle": "O73 0.40 9.91 12.41; O76 -2.36 10.92 12.66; Hf83 2.18 9.02 13.13; Hf89 2.65 13.01 13.42; Hf92 5.15 10.58 13.64; O94 0.66 12.41 13.62; Hf97 -0.69 10.90 13.94; Hf98 5.10 7.11 13.90; O100 -1.71 8.88 14.13; O103 -1.71 12.78 14.25; O104 3.93 8.97 14.23; O107 1.46 10.07 14.93; W109 2.35 10.30 16.45; Cl110 -0.95 10.80 16.37; Cl111 1.66 10.78 18.53; Cl112 4.64 10.53 16.60; Cl113 2.46 8.04 16.94; Cl114 2.32 12.74 16.07", "the path's end": "O73 0.39 9.91 12.41; O76 -2.37 10.91 12.65; Hf83 2.14 9.03 13.09; Hf89 2.65 12.98 13.43; Hf92 5.19 10.65 13.64; O94 0.67 12.37 13.66; Hf97 -0.73 10.90 13.95; Hf98 5.12 7.06 13.98; O100 -1.72 8.86 14.10; O103 -1.72 12.78 14.23; O104 3.87 9.13 14.31; O107 1.51 9.71 15.08; W109 2.97 9.77 16.08; Cl110 -1.01 10.78 16.33; Cl111 2.38 9.96 18.26; Cl112 5.27 10.47 16.40; Cl113 3.44 7.45 16.43; Cl114 2.58 12.25 16.00"}, "run_times": ["search for the step's paths with the learned potential PET-MAD and D3(BJ) (114 atoms): 4,612 s on 16 vCPUs (AMD EPYC).", "first guesses at the step's saddles with the learned potential PET-MAD and D3(BJ) (114 atoms): 469 s on 16 vCPUs (AMD EPYC).", "searches for saddles and their ends with a learned potential, and not DFT, 3 runs (114 atoms): 24 to 273 s each on one shared H100.", "turning groups about their bonds, with no energies: 2 s on 4 vCPUs (Intel Xeon).", "relaxations with a learned potential, and not DFT, 2 runs (114 atoms): 19 to 45 s each on one shared H100.", "checks of the proposed structures with the learned potential PET-MAD and D3(BJ), 2 runs (114 atoms): 62 to 487 s each on 8 vCPUs (Intel Xeon).", "r²SCAN+rVV10 relaxation in our DFT code, with the learned potential PET-MAD choosing the steps, 7 runs (108 to 114 atoms): 39 to 937 s each on 16 vCPUs (AMD EPYC, Intel Xeon).", "r²SCAN+rVV10 single point in our DFT code, with a search for lower electronic states, 10 runs (108 to 114 atoms): 92 to 592 s each on 16 vCPUs (AMD EPYC, Intel Xeon).", "r²SCAN+rVV10 relaxation of a molecule in our DFT code, with the learned potential PET-MAD choosing the steps (6 atoms): 123 s on 8 vCPUs (AMD EPYC).", "r²SCAN+rVV10 single point of a molecule in our DFT code, with a search for lower electronic states (6 atoms): 49 s on 8 vCPUs (AMD EPYC).", "r²SCAN+rVV10 search for saddles and their ends in our DFT code, with the learned potential PET-MAD choosing the steps (114 atoms): 3,970 s on 16 vCPUs (Intel Xeon).", "search for the lowest product with the learned potential PET-MAD and D3(BJ) (114 atoms): 663 s on 16 vCPUs (AMD EPYC).", "rev-vdW-DF2 single point in our DFT code, with a search for lower electronic states, 2 runs (108 to 114 atoms): 133 to 228 s each on 16 vCPUs (Intel Xeon).", "RPBE single point in our DFT code, with a search for lower electronic states, 2 runs (108 to 114 atoms): 52 to 293 s each on 16 vCPUs (AMD EPYC, Intel Xeon).", "HSE06-D3(BJ) single point in our DFT code, with a search for lower electronic states (114 atoms): 1,034 s on 16 vCPUs (Intel Xeon).", "ωB97M-V single point in our DFT code, with a search for lower electronic states (114 atoms): 2,127 s on 16 vCPUs (AMD EPYC).", "rev-vdW-DF2 single point of a molecule in our DFT code, with a search for lower electronic states (6 atoms): 74 s on 8 vCPUs (AMD EPYC).", "RPBE single point of a molecule in our DFT code, with a search for lower electronic states (6 atoms): 43 s on 8 vCPUs (AMD EPYC).", "HSE06-D3(BJ) single point of a molecule in our DFT code, with a search for lower electronic states (6 atoms): 13 s on one H200.", "ωB97M-V single point of a molecule in our DFT code, with a search for lower electronic states (6 atoms): 278 s on 16 vCPUs (Intel Xeon).", "HSE06-D3(BJ) single point in our DFT code, with a search for lower electronic states (108 atoms): 16 s on one H200.", "ωB97M-V single point in our DFT code, with a search for lower electronic states (108 atoms): 45 s on one H200.", "rev-vdW-DF2 single points on 3 structures in our DFT code, with a search for lower electronic states (114 atoms): 351 s on 16 vCPUs (Intel Xeon).", "RPBE single points on 3 structures in our DFT code, with a search for lower electronic states (114 atoms): 230 s on 16 vCPUs (AMD EPYC).", "HSE06-D3(BJ) single points on 3 structures in our DFT code, with a search for lower electronic states (114 atoms): 78 s on one H100.", "ωB97M-V single points on 3 structures in our DFT code, with a search for lower electronic states (114 atoms): 152 s on one H100.", "r²SCAN+rVV10 force constants by finite differences in our DFT code, 4 runs (108 to 114 atoms): 850 to 4,554 s each on 16 vCPUs (AMD EPYC, Intel Xeon).", "r²SCAN+rVV10 force constants by finite differences in our DFT code (6 atoms): 578 s on 8 vCPUs (AMD EPYC)."]}